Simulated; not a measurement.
{"material": "P6₃/mmc Ti₂AlC(0001) on P6₄22 TaSi₂(0001)", "family": "joints between two conductors", "design": {"substrate": "TaSi2", "film": "Ti2AlC", "fit": 1}, "method": "One abrupt interface between two stoichiometric slabs in vacuum, at 0 K, with the film strained to the substrate. Indices are on the axes of each space group's standard setting. Each crystal was relaxed beforehand in r²SCAN+rVV10 in VASP. The learned potential PET-MAD ranked its faces and endings, and with D3 chose the arrangement, and but for magnetic metals and some other magnets set the film's thinning and inner displacements and each slab's far face, which DFT holds as they are. r²SCAN+rVV10 in our DFT code (PAW, 480 eV, dipole correction) relaxed up to 6 Å on each side of the interface, and the same atoms of each slab alone, for up to three pairs of endings. The values are those of the pair with the highest work of separation less the cost of its two cuts, which is the potential's less what the bare slabs gain in DFT.", "check_against_measurements": {"summary": "The works were compared with published values for 30 pairs. The 6 pairs of solid elements, whose values rest on estimated surface energies, were 0.27 J/m² off (root mean square), but the 24 of a metal on a carbide, nitride or boride, mostly measured as liquid drops and then raised by 28% (the median by which the solid metals' calculated surface energies exceed their liquids' measured surface tensions), were 1.3 J/m² too high on average, and their differences hardly beat predicting none (1.15 against 1.26 J/m²). The work functions of 41 faces, nearly all of elements, were 0.31 eV off, and 0.11 eV too low on average. Works between other compounds, and the distance, are unchecked. About a fifth of the library was added after this comparison: most of its magnets, ordered alloys and semimetals, every crystal of over 24 atoms, and those with Pr, Nd or a noble gas.", "properties": {"work of separation": {"bar": "missed, with an error in a change of 1.18 J/m², against a bar of 0.45 and 1.44 for predicting no change", "least_change_taken_as_resolved": "1.45 J/m²"}, "contact potential": {"bar": "missed, with an error in a change of 0.41 eV, against a bar of 0.30 and 0.82 for predicting no change", "least_change_taken_as_resolved": "0.45 eV"}}}, "warnings": ["Nothing tests how far the two crystals would react in time, or whether this interface could be grown. Other faces, endings or oxygen contents can give very different values."], "substrate": {"formula": "TaSi2", "space_group": "P6_422", "lattice_lengths_A": [4.767, 4.767, 6.553], "face": "(0001)", "cells_in_the_ending": 1, "outer_planes_before_relaxing": "TaSi₂, TaSi₂ at 2.2 Å", "on_the_relaxed_bare_face": "each element's outermost atom lies at a depth of 0.0 Å for Si and 0.2 Å for Ta", "bare_work_function_eV": 4.32}, "film": {"formula": "Ti2AlC", "space_group": "P6_3/mmc", "lattice_lengths_A": [3.052, 3.052, 13.682], "face": "(0001)", "cells_in_the_ending": 1, "outer_planes_before_relaxing": "Ti, C at 1.1 Å, Ti at 2.3 Å", "on_the_relaxed_bare_face": "each element's outermost atom lies at a depth of 0.0 Å for Ti, 1.1 Å for C and 4.5 Å for Al", "note": "The lattice lengths are the unstrained crystal's, and the bare levels the strained film's.", "bare_work_function_eV": 4.78}, "fit": "7 cells of Ti₂AlC(0001) on 3 of TaSi₂(0001), with [1-540] along [1-100], in 59.0 Å² and 110 atoms; the film is strained by +2.3% and +2.3% in the plane and −1.1% along its normal", "values": {"work_of_separation_J_per_m2": 4.86, "shortest_distance_across_A": 2.49, "contact_potential_eV": 0.46}, "standard_errors": {}, "definitions": {"work_of_separation_J_per_m2": "The energy to part the interface into two relaxed slabs, with the film still strained.", "shortest_distance_across_A": "The shortest distance between an atom of the substrate and one of the film.", "contact_potential_eV": "The film's work function less the substrate's, on the bare faces that join."}, "search": ["the learned potential PET-MAD, with D3's dispersion, relaxed 32 placings of 2 pairs of endings, and has a work of separation of 5.11 J/m² for this one", "TaSi₂ ends, before relaxing and in one cell of its face, in TaSi₂, TaSi₂ at 2.2 Å", "Ti₂AlC ends, before relaxing and in one cell of its face, in Ti, C at 1.1 Å, Ti at 2.3 Å"], "other_endings": [], "bonding": "shortest distance across 2.49 Å (Ti–Si, the film's atom first); contacts within 1.17 times their covalent radii and 0.7 Å of both atoms' shortest: Ti–Si 22.0 per nm² at 2.49–2.92 Å, Ti–Ta 10.2 per nm² at 2.72–3.13 Å", "structure": {"cell_A": [[0.0, 8.257, 0.0], [-7.151, -4.129, 0.0], [0.0, 0.0, 38.4]], "symbols": "Ta Si Si Ta Si Si Ta Si Si Ta Si Si Ta Si Si Ta Si Si Ta Si Si Ta Si Si Ta Si Si Ta Si Si Ta Si Si Ta Si Si Ta Si Si Ta Si Si Ta Si Si Ta Si Si Ta Si Si Ta Si Si Al Ti C Ti Al Ti C Ti Al Ti C Ti Al Ti C Ti Al Ti C Ti Al Ti C Ti Al Ti C Ti Al Ti C Ti Al Ti C Ti Al Ti C Ti Al Ti C Ti Al Ti C Ti Al Ti C Ti Al Ti C Ti", "substrate_atoms": 54, "positions_from_the_learned_potential_A": [[-3.57, 2.06, 7.1], [-6.0, 3.4, 6.99], [-1.16, 0.73, 6.99], [-2.38, 0.0, 9.19], [-2.38, 2.82, 9.19], [-4.77, 1.31, 9.19], [-1.19, 2.06, 11.35], [-3.52, 3.47, 11.36], [-3.63, 0.67, 11.36], [-3.57, 2.06, 13.54], [-5.99, 3.48, 13.52], [-1.12, 0.67, 13.52], [-2.41, 0.03, 15.62], [-2.39, 2.84, 15.74], [-4.74, 1.31, 15.73], [-1.08, 2.05, 17.78], [-3.6, 3.43, 18.09], [-3.41, 0.77, 17.97], [-5.96, -2.06, 7.1], [-1.23, 3.4, 6.99], [-3.54, 4.86, 6.99], [-4.77, 4.13, 9.19], [-4.76, -1.31, 9.19], [-0.0, 1.31, 9.19], [-3.58, 6.19, 11.35], [-5.91, -0.66, 11.36], [-6.01, -3.46, 11.36], [-5.95, -2.07, 13.53], [-1.24, 3.47, 13.56], [-3.52, 4.78, 13.54], [-4.75, 4.1, 15.74], [-4.78, -1.31, 15.7], [-7.12, -2.84, 15.69], [-3.61, -1.98, 17.8], [-5.95, -0.72, 18.06], [-5.95, 4.61, 18.02], [-1.19, 6.19, 7.1], [-3.61, -0.73, 6.99], [-5.93, 0.73, 6.99], [-0.0, 4.13, 9.19], [-7.15, 2.82, 9.19], [-2.38, 5.44, 9.19], [-5.96, 2.06, 11.35], [-1.14, 7.59, 11.36], [-1.24, 4.79, 11.36], [-1.2, 6.2, 13.53], [-3.66, -0.67, 13.51], [-5.92, 0.66, 13.55], [-0.0, 4.13, 15.77], [-7.12, 2.8, 15.64], [-2.4, 5.45, 15.7], [-6.04, 1.94, 17.82], [-1.17, 7.53, 17.64], [-1.34, 4.89, 18.02], [-2.53, 0.49, 31.41], [-4.24, -0.1, 29.21], [-3.9, 1.67, 28.06], [-2.54, 0.49, 26.93], [-4.24, -0.1, 24.71], [-2.54, 0.46, 22.45], [-3.92, 1.66, 21.37], [-4.31, -0.13, 20.18], [-4.57, -1.87, 31.41], [-6.28, -2.46, 29.21], [-5.94, -0.69, 28.06], [-4.58, -1.87, 26.93], [-6.28, -2.46, 24.71], [-4.55, -1.87, 22.48], [-5.94, -0.69, 21.42], [-6.27, -2.39, 20.19], [-1.51, 5.8, 31.41], [-3.22, 5.21, 29.21], [-2.88, -1.28, 28.06], [-1.51, 5.8, 26.93], [-3.22, 5.21, 24.71], [-1.5, 5.81, 22.46], [-2.86, -1.29, 21.31], [-3.18, 5.13, 20.23], [-6.62, 4.03, 31.41], [-1.17, 7.57, 29.21], [-0.83, 1.08, 28.06], [-6.62, 4.03, 26.93], [-1.18, 7.57, 24.71], [-6.64, 4.04, 22.46], [-0.85, 1.07, 21.31], [-1.16, 7.56, 20.14], [-3.55, 3.44, 31.41], [-5.26, 2.85, 29.21], [-4.92, 4.62, 28.06], [-3.56, 3.44, 26.93], [-5.26, 2.85, 24.71], [-3.56, 3.44, 22.5], [-4.92, 4.64, 21.38], [-5.24, 2.91, 20.25], [-0.49, 2.85, 31.41], [-2.19, 2.26, 29.21], [-1.85, 4.03, 28.06], [-0.49, 2.85, 26.93], [-2.2, 2.26, 24.71], [-0.51, 2.82, 22.48], [-1.83, 4.01, 21.38], [-2.27, 2.26, 20.22], [-5.59, 1.08, 31.41], [-0.15, 4.62, 29.21], [-6.96, 2.26, 28.06], [-5.6, 1.08, 26.93], [-0.15, 4.62, 24.71], [-5.61, 1.1, 22.49], [-6.96, 2.27, 21.34], [-0.09, 4.58, 20.24]], "relaxed_positions_A": [[-3.57, 2.06, 7.1], [-6.0, 3.4, 6.99], [-1.16, 0.73, 6.99], [-2.38, 0.0, 9.19], [-2.38, 2.82, 9.19], [-4.77, 1.31, 9.19], [-1.19, 2.06, 11.35], [-3.52, 3.47, 11.36], [-3.63, 0.67, 11.36], [-3.58, 2.06, 13.55], [-6.0, 3.47, 13.54], [-1.12, 0.66, 13.54], [-2.4, 0.01, 15.66], [-2.38, 2.84, 15.78], [-4.74, 1.29, 15.77], [-1.07, 2.05, 17.84], [-3.61, 3.45, 18.15], [-3.38, 0.76, 18.03], [-5.96, -2.06, 7.1], [-1.23, 3.4, 6.99], [-3.54, 4.86, 6.99], [-4.77, 4.13, 9.19], [-4.76, -1.31, 9.19], [-0.0, 1.31, 9.19], [-3.58, 6.19, 11.35], [-5.91, -0.66, 11.36], [-6.01, -3.46, 11.36], [-5.96, -2.06, 13.53], [-1.24, 3.47, 13.58], [-3.53, 4.78, 13.56], [-4.76, 4.12, 15.77], [-4.78, -1.31, 15.73], [-7.14, -2.86, 15.71], [-3.59, -1.96, 17.84], [-5.96, -0.72, 18.12], [-5.96, 4.62, 18.09], [-1.19, 6.19, 7.1], [-3.61, -0.73, 6.99], [-5.93, 0.73, 6.99], [-0.0, 4.13, 9.19], [-7.15, 2.82, 9.19], [-2.38, 5.44, 9.19], [-5.96, 2.06, 11.35], [-1.14, 7.59, 11.36], [-1.24, 4.79, 11.36], [-1.2, 6.19, 13.54], [-3.65, -0.66, 13.53], [-5.92, 0.67, 13.57], [-0.01, 4.13, 15.81], [-7.12, 2.81, 15.69], [-2.41, 5.44, 15.73], [-6.03, 1.95, 17.86], [-1.18, 7.53, 17.73], [-1.33, 4.9, 18.1], [-2.53, 0.49, 31.52], [-4.24, -0.1, 29.31], [-3.9, 1.67, 28.17], [-2.54, 0.49, 27.04], [-4.24, -0.1, 24.81], [-2.54, 0.47, 22.52], [-3.91, 1.65, 21.43], [-4.31, -0.13, 20.24], [-4.57, -1.87, 31.52], [-6.28, -2.46, 29.31], [-5.94, -0.69, 28.17], [-4.58, -1.87, 27.04], [-6.28, -2.46, 24.81], [-4.55, -1.87, 22.56], [-5.93, -0.69, 21.48], [-6.27, -2.39, 20.26], [-1.51, 5.8, 31.52], [-3.22, 5.21, 29.31], [-2.88, -1.28, 28.17], [-1.52, 5.8, 27.04], [-3.22, 5.2, 24.81], [-1.5, 5.8, 22.54], [-2.87, -1.29, 21.4], [-3.2, 5.14, 20.3], [-6.62, 4.03, 31.52], [-1.17, 7.57, 29.31], [-0.83, 1.08, 28.17], [-6.62, 4.03, 27.04], [-1.18, 7.56, 24.81], [-6.64, 4.05, 22.54], [-0.84, 1.08, 21.4], [-1.16, 7.56, 20.22], [-3.55, 3.44, 31.52], [-5.26, 2.85, 29.31], [-4.92, 4.62, 28.17], [-3.56, 3.44, 27.04], [-5.26, 2.85, 24.81], [-3.55, 3.43, 22.58], [-4.92, 4.64, 21.46], [-5.23, 2.89, 20.32], [-0.49, 2.85, 31.52], [-2.2, 2.26, 29.31], [-1.86, 4.03, 28.17], [-0.49, 2.85, 27.04], [-2.2, 2.26, 24.81], [-0.5, 2.83, 22.56], [-1.84, 4.01, 21.46], [-2.26, 2.26, 20.28], [-5.6, 1.08, 31.52], [-0.15, 4.62, 29.31], [-6.96, 2.26, 28.17], [-5.6, 1.08, 27.04], [-0.15, 4.62, 24.81], [-5.6, 1.08, 22.57], [-6.95, 2.27, 21.43], [-0.09, 4.58, 20.3]], "largest_force_eV_per_A": 0.019}, "run_times": ["structure search with the learned potential PET-MAD and D3 (110 atoms): 196 s on 16 vCPUs (AMD EPYC).", "r²SCAN+rVV10 relaxation of a slab in our DFT code, 3 runs (54 to 110 atoms): 70 to 180 s each on 16 vCPUs (AMD EPYC, Intel Xeon).", "r²SCAN+rVV10 single point of a slab in our DFT code, 3 runs (54 to 110 atoms): 36 to 309 s each on 16 vCPUs (AMD EPYC, Intel Xeon)."]}